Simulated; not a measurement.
{"formula": "MnNbF6", "space_group": "P-1", "property": "band gap and magnetic moments under pressure", "method": {"name": "r²SCAN+U (U = 1.7 eV on Mn), from cells of slightly less and more volume with the shape and atoms relaxed, at 0 K", "program": "dft", "known_error": "In our tests of r²SCAN on nine mostly stiff crystals without moments, the gap's dE/d ln V was on average 1.0 eV from the measured one and its dE/dP 7 meV per GPa, though a soft crystal's error per GPa can be many times that, and those tests say nothing of a magnet's slopes."}, "notes": ["The remaining notes are on the crystal's structure and ground state.", "r²SCAN+U can choose the wrong magnetic order, or give one to a crystal that really has none."], "caution": "Some of these results are doubtful; see the notes after them.", "values": {"gap_slope_with_pressure_meV_per_GPa": 0.1, "gap_slope_with_log_volume_eV": 0.0, "least_direct_gap_slope_with_log_volume_eV": -0.04, "log_moment_slope_with_log_volume": 0.0, "hydrostatic_bulk_modulus_GPa": 8.9}, "structure": {"cell": {"a": 5.231, "b": 5.313, "c": 5.599, "alpha": 64.14, "beta": 64.56, "gamma": 62.1}, "sites": [["Mn", "1a", 0, 0, 0], ["Nb", "1h", 0.5, 0.5, 0.5], ["F", "2i", 0.1546, 0.3672, 0.7414], ["F", "2i", 0.2592, 0.8629, 0.2631], ["F", "2i", 0.3635, 0.7398, 0.7521]], "relaxed_in": "r²SCAN+U (U = 1.7 eV on Mn)", "starting_structure": "a measured one from the Crystallography Open Database"}, "ground_state": {"method": "r²SCAN+U", "program": "dft", "energy_above_hull_meV_per_atom": 0, "band_gap_eV": 0.8, "magnetic_order": "antiferromagnetic", "kind_of_order_is_decided_in_this_method": false}, "notes_on_the_results": {"notes": ["With 2% less and more volume (steps of 0.02 in ln V), and the shape and atoms relaxed, in the same magnetic order, the pressure changes by +0.20 and −0.16 GPa, which is a bulk modulus of 8.9 GPa. Each 1% of volume changes a by 0.63%, b by 0.54% and c by 0.06%, and the angles too.", "The r²SCAN+U gap changes by 0 meV when squeezed and by 0 meV when stretched, so dE/d ln V is 0.00 eV and dE/dP is 0.1 meV per GPa.", "The least direct gap changes by +1 meV when squeezed and by 0 meV when stretched, so its dE/d ln V is −0.04 eV and its dE/dP is 4.9 meV per GPa.", "The integral of the spin density's size, which is 0.74 μB per atom, changes by 0.00% when squeezed and by 0.00% when stretched, so d ln m/d ln V is 0.00.", "A slope of under 1 eV in the volume is within the method's error, so even its sign is unsure.", "The remaining notes are on the crystal's structure and ground state.", "The crystal's relaxation began in space group R-3 with 8 atoms in the primitive cell, and didn't keep that symmetry.", "The magnetic order is undecided, since the lowest states are too close to rank with confidence.", "The gap depends on the order: in r²SCAN+U and on the same k-points, another state, with a net moment of 4.0 μB per formula unit, has a gap that is 0.12 eV narrower.", "The crystal has moments on Nb, which has no U, and in our tests on such compounds the gap in r²SCAN+U was typically a third of HSE06's."]}, "run_times": {"this_property": ["r²SCAN+U relaxation in a fixed cell, 11 runs (16 atoms, 168 k-points, spin-polarised): from 24 s (1 step) to 76 s (7 steps) on 16 vCPUs (AMD EPYC), summing to 8.1 min.", "r²SCAN+U single point with band energies, 3 runs (16 atoms, 168 k-points, spin-polarised): from 16 s to 26 s (both of those: bands at 96 k-points) on 16 vCPUs (AMD EPYC), summing to 63 s.", "Together these used 2.4 vCPU-hours."]}}